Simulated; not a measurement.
{"material": "amorphous SiO₂/largely crystalline HfO₂ with an oxide layer of 75% In and 25% Ti", "family": "dipole layers between amorphous silica and largely crystalline hafnia", "design": {"dopant": "In", "codopant": "Ti", "share": 25}, "added_cations_1e14_per_cm2": {"In": 5.44, "Ti": 1.81}, "method": "Learned potentials made this structure. NEP89 quenched the two films, and PET-MAD relaxed them, and then, with every mass set to 25 u, melted the middle of the stack at 5000 K, held it at 3200 K for 4.5 ps, cooled it to 1400 K in 9 ps and then to 100 K, and relaxed it. r²SCAN at 500 eV (PAW, Γ point, dipole correction) then relaxed it for up to 12 steps, towards 0.12 eV/Å. Atoms tagged 0 stayed where the potentials put them, and those tagged 2 moved as one body. The undoped stacks' and crystalline oxides' values were calculated beforehand in the DFT code, with the same PAW files. A threshold shift is the vacuum step of a blank, which is the same stack with a layer of HfO₂, less this stack's.", "check_against_measurements": "This method missed its check: for six elements, differences between mean shifts were 0.32 V off, where 0.25 was allowed and predicting no change gives 0.44. That supports a large change's direction, and not its size. The other quantities are unchecked. No measured shift was compared for In. Measured with Ti alone, in other stacks: about +0.25 V for 1 nm of its oxide (Maeng et al., Applied Physics Letters 96, 082905, 2010).", "limits": "There is no silicon channel, gate metal or fixed charge, and the layer was put at the interface by hand. The potentials have no explicit long-range electrostatics. PET-MAD's energies favour large dipoles more than r²SCAN's do, so it probably exaggerates differences between layers. The slab's free faces can set its gap. The melt's height is fixed by an assumed volume for each oxide, which the added thickness mostly repeats.", "note": "This is one small glass. Its step scatters from glass to glass by 0.6 to 1.2 V, depending on the layer, so only the mean of many is a prediction. A state's shares are as the DFT code divides it among the atoms, and another division would give other shares.", "zero_of_the_shifts": "The blank only adds HfO₂ to HfO₂, which should shift nothing, yet its vacuum step lies 0.26 ± 0.05 V from that of the stack with no layer, for an unknown cause. So the zero of these shifts is unsure by about that much, and those from the blank were mostly more negative than the measured ones. This layer's mean shift is negative from the blank and positive from the stack with no layer, so the calculation doesn't show which way it moves a threshold.", "threshold_shift_of_all_cells_V": {"mean": -0.043, "standard_error": 0.065, "cells": 127, "mean_from_the_stack_with_no_layer": 0.22}, "r2SCAN": {"vacuum_step_hafnia_less_silica_eV": -2.368, "slab_gap_eV": 3.03, "highest_filled_state_shares": {"Si": 0.03, "O": 0.95, "Hf": 0.0, "In": 0.01, "Ti": 0.0}, "lowest_empty_state_shares": {"Si": 0.01, "O": 0.54, "Hf": 0.06, "In": 0.3, "Ti": 0.09}, "threshold_shift_V": 0.527, "largest_force_left_eV_per_angstrom": 0.064, "dopants": {"In": {"effective_coordination_number": 5.1, "oxygen_bond_angstrom": 2.142, "share_of_its_oxygens_on_Si": 0.26, "share_of_its_oxygens_on_Hf": 0.65}, "Ti": {"effective_coordination_number": 4.1, "oxygen_bond_angstrom": 1.827, "share_of_its_oxygens_on_Si": 0.33, "share_of_its_oxygens_on_Hf": 0.56}}, "Si_O_Si_bridges": 44, "oxygens_on_one_Si": 8, "O_O_bonds": 0}, "structure_from_the_learned_potentials": {"cell_angstrom": [10.5, 10.5, 29.0], "elements": "Si O O O O Si Si O O O Si O Si O O Si Si O Si Si O O O O O O O Si O O Si O O O O O O O Si O Si Si O O Si O Si O O O O Si O O O O Si O O O Si O O Si O O Si O O Si Si Si O O O O Hf O O Hf Hf O O O O O Hf O O O O O Hf O O O Hf O O O O O O Hf O O Hf Hf Hf O O O O O Hf O O Hf Hf Hf O O Hf O O Hf O O O O Hf Hf O O Hf O Hf O Hf Hf O Hf Hf O O In O O O O O O Ti In In O O O Ti O In O O In In", "tags": "111110100100100011010101010011010011110010011010100100100001111001011011112111211211121112121122212211112122121221111112222221212122112222122222111111111111111111111", "positions_angstrom": [[9.312, 3.131, 12.31], [7.345, 8.969, 12.007], [1.207, 8.437, 11.935], [9.678, 10.078, 11.563], [0.556, 5.863, 12.538], [1.683, 9.349, 6.004], [9.091, 7.028, 9.635], [3.358, 4.165, 8.6], [4.925, 0.256, 5.762], [8.555, 8.525, 9.783], [9.61, 0.079, 6.189], [5.833, 0.377, 8.229], [1.279, 4.592, 11.743], [0.012, 7.313, 8.881], [5.95, 8.423, 5.433], [5.747, 9.278, 8.499], [7.524, 1.963, 9.953], [0.255, 5.338, 16.431], [7.364, 8.308, 6.277], [4.765, 2.89, 10.958], [2.105, 6.207, 7.848], [1.571, 6.899, 14.608], [8.967, 1.576, 6.011], [0.198, 3.399, 11.549], [4.511, 8.769, 7.553], [5.506, 8.989, 10.056], [7.072, 8.589, 7.86], [4.584, 9.181, 5.959], [8.302, 2.583, 11.222], [0.152, 0.544, 15.305], [1.116, 0.447, 8.31], [2.488, 4.095, 12.573], [8.209, 4.13, 6.701], [3.106, 8.949, 5.281], [8.81, 4.518, 12.978], [3.178, 6.676, 12.436], [7.556, 0.377, 10.224], [4.96, 9.475, 12.687], [8.014, 2.541, 6.933], [8.266, 6.064, 8.601], [8.303, 9.634, 10.9], [0.682, 6.831, 7.476], [0.907, 7.991, 6.398], [2.653, 8.882, 13.919], [5.815, 8.616, 11.619], [1.533, 2.036, 8.295], [0.582, 1.312, 13.871], [8.243, 2.182, 8.505], [1.534, 5.112, 10.233], [2.145, 10.183, 7.316], [6.48, 2.259, 6.525], [0.78, 9.947, 11.433], [10.131, 0.107, 7.746], [10.202, 5.732, 6.82], [4.705, 4.535, 11.234], [7.892, 6.78, 6.108], [8.597, 5.654, 7.052], [3.987, 2.076, 7.335], [8.492, 9.428, 5.869], [9.014, 6.415, 11.137], [2.006, 7.571, 13.12], [3.742, 6.479, 9.889], [6.07, 2.642, 9.994], [5.31, 1.259, 6.966], [0.48, 10.253, 5.31], [3.555, 2.2, 10.054], [3.064, 2.584, 8.533], [1.206, 10.367, 9.891], [5.608, 7.008, 11.722], [2.675, 5.5, 9.168], [4.311, 6.104, 11.376], [9.412, 6.014, 12.672], [5.528, 0.306, 18.163], [7.402, 2.689, 19.441], [1.991, 9.308, 21.905], [0.315, 0.115, 19.991], [7.197, 9.49, 18.218], [7.356, 7.988, 19.661], [8.99, 9.308, 21.903], [5.333, 5.976, 15.742], [1.982, 6.807, 19.647], [3.742, 8.982, 23.718], [3.65, 7.924, 19.548], [9.547, 2.551, 17.719], [1.917, 0.083, 17.934], [1.987, 1.335, 21.703], [0.244, 4.108, 18.373], [5.134, 4.808, 14.315], [3.8, 5.445, 20.017], [5.49, 4.056, 21.903], [7.285, 0.19, 19.988], [8.991, 4.06, 21.907], [5.55, 6.833, 19.524], [4.076, 2.499, 15.737], [3.74, 1.289, 23.658], [0.24, 6.541, 23.668], [3.742, 10.42, 22.187], [7.162, 5.498, 20.042], [7.241, 6.54, 23.663], [1.992, 4.059, 21.902], [0.222, 7.94, 19.784], [0.187, 5.42, 20.067], [3.714, 0.237, 20.017], [5.503, 1.661, 19.652], [0.243, 3.73, 23.717], [7.269, 5.588, 16.274], [5.49, 7.835, 23.293], [0.24, 10.422, 22.188], [7.178, 4.055, 17.816], [7.239, 3.73, 23.719], [7.254, 10.433, 16.244], [0.24, 8.983, 23.716], [8.988, 1.336, 21.707], [3.682, 2.765, 19.846], [3.719, 4.192, 18.346], [2.033, 2.812, 17.854], [1.781, 2.242, 14.44], [9.095, 1.519, 19.552], [8.911, 6.652, 19.584], [8.99, 7.836, 23.294], [8.992, 6.587, 21.709], [3.742, 6.539, 23.665], [5.49, 2.584, 23.293], [5.488, 1.335, 21.707], [0.24, 1.289, 23.66], [2.037, 1.501, 19.605], [7.239, 8.981, 23.718], [3.424, 5.488, 16.393], [5.488, 6.583, 21.71], [4.843, 2.195, 12.397], [8.991, 2.584, 23.293], [1.99, 7.837, 23.297], [5.457, 5.408, 17.99], [5.351, 2.94, 18.017], [0.241, 5.174, 22.194], [5.492, 9.306, 21.901], [3.742, 5.173, 22.192], [7.241, 1.288, 23.664], [0.24, 9.249, 18.321], [7.241, 5.172, 22.192], [1.989, 6.587, 21.712], [1.991, 2.584, 23.289], [7.242, 10.422, 22.19], [3.74, 3.73, 23.717], [7.326, 2.734, 16.265], [2.351, 1.364, 16.214], [5.615, 8.185, 17.885], [9.131, 7.902, 17.627], [3.979, 10.304, 15.976], [5.076, 7.777, 15.005], [9.64, 2.056, 13.526], [9.048, 6.948, 13.92], [4.303, 9.229, 14.373], [9.055, 6.499, 15.918], [3.831, 3.284, 13.81], [1.676, 7.856, 17.54], [9.117, 0.001, 18.085], [1.209, 0.507, 12.61], [1.795, 6.345, 16.312], [1.937, 5.33, 18.301], [8.876, 1.293, 16.125], [8.93, 5.096, 18.26], [0.305, 2.7, 19.89], [3.833, 9.43, 18.087], [5.685, 1.378, 16.265]]}, "structure_after_r2SCAN": {"cell_angstrom": [10.5, 10.5, 29.0], "elements": "Si O O O O Si Si O O O Si O Si O O Si Si O Si Si O O O O O O O Si O O Si O O O O O O O Si O Si Si O O Si O Si O O O O Si O O O O Si O O O Si O O Si O O Si O O Si Si Si O O O O Hf O O Hf Hf O O O O O Hf O O O O O Hf O O O Hf O O O O O O Hf O O Hf Hf Hf O O O O O Hf O O Hf Hf Hf O O Hf O O Hf O O O O Hf Hf O O Hf O Hf O Hf Hf O Hf Hf O O In O O O O O O Ti In In O O O Ti O In O O In In", "tags": "111110100100100011010101010011010011110010011010100100100001111001011011112111211211121112121122212211112122121221111112222221212122112222122222111111111111111111111", "positions_angstrom": [[9.373, 3.078, 12.291], [7.367, 8.952, 12.023], [1.224, 8.377, 11.821], [9.718, 10.05, 11.588], [0.577, 5.815, 12.459], [1.683, 9.349, 6.004], [9.093, 7.022, 9.61], [3.358, 4.165, 8.6], [4.925, 0.256, 5.762], [8.568, 8.514, 9.806], [9.61, 0.079, 6.189], [5.833, 0.377, 8.229], [1.322, 4.549, 11.704], [0.012, 7.313, 8.881], [5.95, 8.423, 5.433], [5.747, 9.278, 8.499], [7.548, 1.942, 9.945], [0.473, 5.073, 16.117], [7.364, 8.308, 6.277], [4.799, 2.851, 10.917], [2.105, 6.207, 7.848], [1.545, 6.87, 14.464], [8.967, 1.576, 6.011], [0.281, 3.315, 11.56], [4.511, 8.769, 7.553], [5.536, 8.949, 10.038], [7.072, 8.589, 7.86], [4.584, 9.181, 5.959], [8.348, 2.562, 11.209], [0.395, 0.375, 15.083], [1.116, 0.447, 8.31], [2.563, 4.141, 12.538], [8.209, 4.13, 6.701], [3.106, 8.949, 5.281], [8.888, 4.465, 12.969], [3.241, 6.673, 12.401], [7.583, 0.363, 10.251], [4.95, 9.476, 12.54], [8.014, 2.541, 6.933], [8.266, 6.064, 8.601], [8.333, 9.622, 10.921], [0.682, 6.831, 7.476], [0.907, 7.991, 6.398], [2.638, 8.864, 13.829], [5.864, 8.566, 11.571], [1.533, 2.036, 8.295], [0.737, 1.254, 13.708], [8.243, 2.182, 8.505], [1.519, 5.076, 10.195], [2.145, 10.183, 7.316], [6.48, 2.259, 6.525], [0.81, 9.896, 11.352], [10.131, 0.107, 7.746], [10.202, 5.732, 6.82], [4.743, 4.498, 11.19], [7.892, 6.78, 6.108], [8.597, 5.654, 7.052], [3.987, 2.076, 7.335], [8.492, 9.428, 5.869], [9.008, 6.333, 11.07], [2.023, 7.551, 13.012], [3.754, 6.462, 9.884], [6.102, 2.624, 9.967], [5.31, 1.259, 6.966], [0.48, 10.253, 5.31], [3.57, 2.181, 10.04], [3.064, 2.584, 8.533], [1.214, 10.32, 9.837], [5.67, 6.961, 11.687], [2.675, 5.5, 9.168], [4.361, 6.066, 11.342], [9.442, 5.964, 12.576], [5.775, 0.145, 17.82], [7.664, 2.497, 19.129], [2.23, 9.099, 21.541], [0.534, -0.092, 19.648], [7.422, 9.311, 17.855], [7.575, 7.787, 19.288], [9.228, 9.099, 21.539], [5.564, 5.885, 15.47], [2.213, 6.603, 19.288], [3.98, 8.773, 23.353], [3.897, 7.703, 19.228], [9.743, 2.374, 17.379], [2.138, -0.13, 17.629], [2.225, 1.127, 21.339], [0.469, 3.905, 18.032], [5.407, 4.706, 14.052], [4.036, 5.213, 19.659], [5.729, 3.848, 21.539], [7.514, -0.016, 19.637], [9.23, 3.851, 21.543], [5.772, 6.628, 19.168], [4.232, 2.428, 15.62], [3.978, 1.08, 23.294], [0.478, 6.332, 23.304], [3.98, 10.212, 21.823], [7.383, 5.29, 19.667], [7.479, 6.331, 23.299], [2.23, 3.851, 21.538], [0.453, 7.747, 19.464], [0.438, 5.221, 19.712], [3.946, 0.014, 19.671], [5.781, 1.483, 19.311], [0.481, 3.521, 23.352], [7.498, 5.441, 16.005], [5.728, 7.627, 22.929], [0.478, 10.214, 21.824], [7.416, 3.905, 17.485], [7.477, 3.521, 23.354], [7.451, 10.274, 15.898], [0.478, 8.775, 23.352], [9.226, 1.127, 21.342], [3.906, 2.535, 19.469], [3.945, 3.954, 17.969], [2.211, 2.614, 17.545], [1.902, 2.222, 14.272], [9.327, 1.324, 19.198], [9.15, 6.479, 19.236], [9.228, 7.627, 22.93], [9.23, 6.378, 21.345], [3.98, 6.331, 23.301], [5.728, 2.376, 22.929], [5.726, 1.126, 21.343], [0.478, 1.081, 23.296], [2.255, 1.302, 19.268], [7.477, 8.772, 23.354], [3.616, 5.302, 15.99], [5.726, 6.374, 21.346], [4.888, 2.134, 12.344], [9.229, 2.376, 22.928], [2.228, 7.628, 22.933], [5.629, 5.245, 17.613], [5.642, 2.797, 17.749], [0.479, 4.966, 21.83], [5.73, 9.098, 21.537], [3.98, 4.965, 21.828], [7.479, 1.08, 23.3], [0.465, 9.058, 17.994], [7.479, 4.963, 21.827], [2.227, 6.378, 21.348], [2.229, 2.376, 22.925], [7.48, 10.214, 21.826], [3.978, 3.522, 23.353], [7.518, 2.585, 15.934], [2.518, 1.184, 15.939], [5.826, 8.004, 17.527], [9.378, 7.719, 17.321], [4.174, 10.228, 15.735], [5.123, 7.656, 14.751], [9.738, 1.971, 13.487], [9.082, 6.964, 13.768], [4.336, 9.122, 14.19], [9.314, 6.314, 15.674], [3.934, 3.296, 13.726], [1.913, 7.637, 17.277], [9.336, -0.192, 17.737], [1.346, 0.485, 12.438], [1.992, 6.129, 16.041], [2.179, 5.125, 17.947], [9.055, 1.135, 15.766], [9.178, 4.928, 17.928], [0.524, 2.492, 19.562], [4.071, 9.26, 17.807], [5.884, 1.24, 15.92]]}, "run_times": ["melt and quench of 2 cells with the learned potential PET-MAD, 64 runs (165 atoms): 2,012 to 5,506 s each on 4 vCPUs (AMD EPYC, Intel Xeon).", "r²SCAN relaxation, 127 runs (165 atoms): 102 to 1,129 s each on 16 vCPUs (AMD EPYC, Intel Xeon).", "HSE06 single point, 4 runs (165 atoms): 474 to 1,427 s each on 16 vCPUs (AMD EPYC, Intel Xeon)."]}